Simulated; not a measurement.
{"formula": "ZnNiO2", "space_group": "R-3m", "property": "phonon spectrum", "method": {"name": "harmonic phonons by finite displacements in r²SCAN+U", "program": "The DFT code for the forces and phonopy 4.13 for the interpolation, with our own scripts for the force constants and sums", "known_error": "In our tests of r²SCAN on magnetic insulators, mostly with a U, the highest optical frequency at Γ, without any longitudinal shift, was typically 1% from the measured one and at worst 35% (17 crystals), and the entropy, which lacks the spins' part, up to 22% too low (4)."}, "notes": ["The force constants are from frozen waves at 8 distinct wavevectors, on a superlattice that is at least 11 Å across.", "The LO–TO splitting is from Born charges and ε∞ found by perturbation theory with PBEsol+U, on the crystal as relaxed in PBEsol+U, with a U of 6.2 eV on Ni, so the longitudinal modes and the highest frequency are less sure than the rest.", "The optical frequencies at Γ are without the shift of the longitudinal modes.", "The sums over the modes are given whether or not the crystal survives to each temperature, and leave out anharmonicity, thermal expansion and the spins' part.", "An instability between the calculated wavevectors could be missed, as could a weak one to a uniform strain.", "The Debye temperature is that of a Debye spectrum with the same mean frequency, and can lie far from the usual one, which rests on the sound waves.", "The dispersion's lines are in the reciprocal axes of the conventional cell, and run from Γ up to the wave that doubles the primitive cell. A point with * is interpolated, which is least sure for the lowest branches, and can make a real mode imaginary. At ζ = 0 the longitudinal modes have their shift for that direction.", "Wavevectors q are in the reciprocal axes of the conventional cell.", "The remaining notes are on the crystal's structure and ground state.", "In our tests on oxides of divalent Mn or Ni, the gap in r²SCAN with a U was mostly too narrow, by up to 1.8 eV.", "r²SCAN+U can choose the wrong magnetic order, or give one to a crystal that really has none."], "structure": {"cell": {"a": 2.991, "c": 14.633}, "sites": [["Zn", "3a", 0, 0, 0], ["Ni", "3b", 0, 0, 0.5], ["O", "6c", 0, 0, 0.2488]], "relaxed_in": "r²SCAN+U (U = 2.4 eV on Ni)", "starting_structure": "a calculated one from the Alexandria database"}, "values": {"has_imaginary_modes": false, "highest_frequency_cm-1": 555, "optical_frequencies_at_gamma_cm-1": [155, 155, 284, 287, 287, 330, 330, 336, 538], "highest_longitudinal_frequency_at_gamma_cm-1": 547, "frequencies_at_zone_boundary_cm-1": {"q = (0, 0, 3/2)": [106, 106, 107, 107, 209, 220, 301, 301, 319, 319, 548, 555], "q = (1/2, 0, 1/2)": [139, 162, 182, 215, 245, 280, 340, 354, 362, 392, 497, 499], "q = (0, 1/2, 1)": [140, 146, 175, 189, 244, 283, 285, 315, 390, 395, 470, 538]}, "dispersion_cm-1": {"(ζ, 0, 0)": {"ζ = 0": [0, 0, 0, 155, 168, 284, 287, 287, 330, 336, 538, 547], "ζ = 3/8*": [132, 149, 173, 220, 227, 269, 313, 324, 360, 446, 452, 534], "ζ = 3/4": [116, 121, 167, 173, 225, 258, 294, 352, 359, 390, 503, 511], "ζ = 9/8*": [92, 102, 132, 155, 174, 258, 306, 309, 327, 348, 531, 543], "ζ = 3/2": [140, 146, 175, 189, 244, 283, 285, 315, 390, 395, 470, 538]}, "(ζ, ζ, 0)": {"ζ = 0": [0, 0, 0, 155, 168, 284, 287, 287, 330, 336, 538, 547], "ζ = 1/6*": [121, 128, 178, 194, 223, 247, 294, 355, 357, 405, 484, 537], "ζ = 1/4": [153, 166, 205, 217, 219, 270, 295, 391, 412, 431, 431, 510], "ζ = 1/3*": [154, 183, 192, 219, 258, 261, 325, 351, 409, 431, 478, 486], "ζ = 1/2": [140, 146, 175, 189, 244, 283, 285, 315, 390, 395, 470, 538]}, "(0, 0, ζ)": {"ζ = 0": [0, 0, 0, 155, 155, 287, 287, 311, 330, 330, 538, 539], "ζ = 3/8*": [29, 29, 59, 151, 151, 288, 288, 304, 329, 329, 539, 543], "ζ = 3/4*": [57, 57, 116, 142, 142, 284, 293, 293, 325, 325, 542, 548], "ζ = 9/8*": [83, 83, 126, 126, 168, 254, 298, 298, 321, 321, 547, 553], "ζ = 3/2": [106, 106, 107, 107, 209, 220, 301, 301, 319, 319, 548, 555]}}, "density_of_states": {"bin_width_cm-1": 40, "percent_of_modes": [0, 1, 3, 14, 13, 7, 10, 11, 11, 9, 5, 4, 7, 6]}, "mean_frequency_cm-1": 296, "mean_frequency_by_element_cm-1": {"Zn": 179, "Ni": 226, "O": 389}, "debye_temperature_of_the_mean_frequency_K": 568, "widest_gap_cm-1": 0, "zero_point_energy_meV_per_atom": 55.0, "vibrational_free_energy_meV_per_atom": {"50 K": 55, "100 K": 54, "200 K": 45, "298 K": 27, "600 K": -66, "1000 K": -245}, "vibrational_entropy_J_per_K_mol_atoms": {"50 K": 0.8, "100 K": 4.3, "200 K": 13.3, "298 K": 20.9, "600 K": 36.7, "1000 K": 49.1}, "isochoric_heat_capacity_J_per_K_mol_atoms": {"50 K": 2.3, "100 K": 8.7, "200 K": 17.2, "298 K": 20.7, "600 K": 23.8, "1000 K": 24.5}, "isochoric_specific_heat_at_298_K_J_per_g_K": 0.532, "mean_on_site_force_constant_N_per_m": {"Zn": 139, "Ni": 196, "O": 152}, "rms_displacement_along_one_axis_at_298_K_Å": {"Zn": 0.071, "Ni": 0.063, "O": 0.073}, "rms_displacement_along_one_axis_at_0_K_Å": {"Zn": 0.04, "Ni": 0.038, "O": 0.055}, "rms_displacement_by_axis_at_298_K_Å": {"Zn": {"c": 0.072, "perpendicular to c": 0.071}, "Ni": {"c": 0.063, "perpendicular to c": 0.063}, "O": {"c": 0.073, "perpendicular to c": 0.073}}}, "ground_state": {"method": "r²SCAN+U", "program": "dft", "energy_above_hull_meV_per_atom": 61, "magnetic_order": "antiferromagnetic"}, "notes_on_the_results": {"notes": ["The zone's boundary is listed only where a wave doubles the cell. The softest mode there has 74% of its kinetic energy on Ni and 26% on O, and moves the atoms mostly perpendicular to c. Ni moves furthest.", "The spectrum has no gap wider than 6 cm⁻¹.", "The forces are those of its calculated antiferromagnetic order at 0 K."]}, "run_times": {"this_property": ["r²SCAN+U single point (8 atoms, 432 k-points, spin-polarised): 20 s on 4 vCPUs (AMD EPYC).", "r²SCAN+U single point, 34 runs (spin-polarised): from 9 s (8 atoms, 432 k-points) to 52 s (32 atoms, 108 k-points) on 16 vCPUs (AMD EPYC), summing to 18 min.", "PBEsol+U single point, 2 runs (8 atoms, spin-polarised): 6 s (128 k-points) and 11 s (675 k-points) on 4 vCPUs (AMD EPYC).", "PBEsol+U relaxation (8 atoms, 128 k-points, spin-polarised, 5 steps): 9 s on 4 vCPUs (AMD EPYC).", "PBEsol+U single point with band energies, 2 runs (8 atoms, 675 k-points, spin-polarised): 12 s (bands at 17 k-points) and 13 s (bands at 89 k-points) on 4 vCPUs (AMD EPYC).", "PBEsol+U DFPT permittivity and Born charges with their ground state (8 atoms, 196 k-points, 448-point k-mesh for the field's response in a reduced basis, 3,360-point k-mesh for the sum of the electric susceptibility, spin-polarised): 3.5 min on 16 vCPUs (AMD EPYC).", "phonopy, phonon spectrum and thermal properties from given force constants (4 atoms): 2 s on 4 vCPUs (Intel Xeon).", "phonopy, phonon density of states from given force constants (4 atoms): 2 s on 4 vCPUs (Intel Xeon).", "phonopy, phonon dispersion from given force constants (4 atoms): 1 s on 4 vCPUs (Intel Xeon).", "Together these used 5.8 vCPU-hours."]}}